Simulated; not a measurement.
{"formula": "ZrTiAl2", "space_group": "P4/mmm", "property": "plasma frequency and Fermi velocity", "method": {"name": "r²SCAN", "program": "The DFT code and BoltzTraP2 26.3.1", "known_error": "In our tests on 28 metals, its plasma frequencies missed the measured ones by 13% in the median and were mostly too high, most of all in the magnets Fe and FeSn, at 1.7 and 2.6 times the measured."}, "notes": ["BoltzTraP2 interpolated the bands from 270 irreducible k-points. The sums over the Fermi surface are at 300 K, without spin–orbit coupling. The plasma frequency is Drude's, unscreened. All electrons are taken to have one mean free path λ, which isn't calculated. Correlations that make electrons heavier are left out.", "These are the figures of the magnetic order that is given, and can change much with that order."], "caution": "The crystal's structure or ground state is in some doubt; see the notes after the results.", "values": {"plasma_frequency_eV": 4.75, "rms_fermi_velocity_1e5_m_per_s": 4.39, "resistivity_times_mean_free_path_1e-16_ohm_m2": 10.2, "lowest_plasma_frequency_eV": 4.02, "highest_plasma_frequency_eV": 5.08, "resistivity_times_mean_free_path_along_best_axis_1e-16_ohm_m2": 8.92, "resistivity_times_mean_free_path_along_worst_axis_1e-16_ohm_m2": 14.2}, "structure": {"cell": {"a": 2.939, "c": 8.174}, "sites": [["Zr", "1a", 0, 0, 0], ["Ti", "1b", 0, 0, 0.5], ["Al", "2h", 0.5, 0.5, 0.264]], "relaxed_in": "r²SCAN", "starting_structure": "a calculated one from the Alexandria database"}, "ground_state": {"method": "r²SCAN", "program": "dft", "energy_above_hull_meV_per_atom": 58, "magnetic_order": "ferromagnetic", "kind_of_order_is_decided_in_this_method": false}, "notes_on_the_results": {"notes": ["The plasma frequency is 5.08 eV in the ab plane and 4.02 along c, with a root mean square of 4.75.", "The resistivity times λ is 8.92 × 10⁻¹⁶ Ω m² in the ab plane and 14.2 along c, with a harmonic mean of 10.2.", "The mean plasma frequency is 3.39 eV for the majority spin and 3.33 eV for the minority spin, which add in squares. In these sums the two spins have 0.34 and 0.45 states per eV and atom, with root-mean-square velocities of 4.75 and 4.09 × 10⁵ m/s. With one relaxation time, the current's spin polarisation is 2%, in favour of the majority spin.", "The remaining notes are on the crystal's structure and ground state.", "Another structure of this formula, one from Alexandria in space group P4/mmm too but with its atoms arranged differently, lies 28 meV per atom below the crystal.", "The magnetic order is undecided, since the lowest states are too close to rank with confidence. DFT often gives a metal weak moments that the real one lacks, so this one's may not be real."]}, "run_times": {"this_property": ["r²SCAN single point with band energies, 3 runs (4 atoms, 3,072 k-points, spin-polarised): from 9 s (bands at 320 k-points) to 13 s (bands at 270 k-points) on 16 vCPUs (AMD EPYC), summing to 34 s.", "BoltzTraP2, band interpolation and Boltzmann transport, 2 runs (4 atoms, 9 bands): 10 s (105 irreducible k-points) and 10 s (270 irreducible k-points) on 4 vCPUs (AMD EPYC).", "Together these used 10 vCPU-minutes."]}}